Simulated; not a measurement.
{"formula": "La3Ni4P4O2", "space_group": "I4/mmm", "property": "surface energy and work function", "of": {"face": "(1 0 13)", "termination": "Ni2P2O, with La at 0.19 Å beneath it as cut"}, "method": {"name": "r²SCAN on a slab", "program": "dft", "known_error": "In our r²SCAN tests, work functions were 0.2 eV too low on average and up to 0.7 (37 faces of 16 crystals), and five elements' mean surface energies within 21% of measurement; compounds' are untested."}, "notes": ["The slab has no spin, so any moment that Ni would take up at the face is left out.", "The surface stress is rough: in our test on one face of a metal, it went from 0.8 to 1.9 N/m with the mesh and the thickness.", "The cut breaks 10.4 Ni–P (2.24 to 2.26 Å), 8.7 La–Ni (3.25 Å), 6.9 La–P (3.17 to 3.37 Å), 5.2 La–O (2.35 Å) and 0.9 La–La (3.96 Å) bonds per nm², for the two new faces together.", "The slab is bare and stoichiometric. A learned potential (PET-OMat) chose its cut, and r²SCAN relaxed it from the crystal's own positions, with its middle held. A reconstruction may have been missed, and no other thickness was tried."], "caution": "Some of these results are doubtful; see the notes after them.", "structure": {"cell": {"a": 3.963, "c": 27.062}, "sites": [["La", "2a", 0, 0, 0], ["La", "4e", 0, 0, 0.297], ["Ni", "8g", 0, 0.5, 0.0951], ["P", "4e", 0, 0, 0.1338], ["P", "4e", 0, 0, 0.4451], ["O", "4d", 0, 0.5, 0.25]], "relaxed_in": "r²SCAN", "starting_structure": "a calculated one from the Open Quantum Materials Database", "slab": {"atoms": 78, "thickness_A": 11.1, "surface_cell": {"a": 3.96, "b": 29.16, "gamma": 93.9}}}, "values": {"surface_energy_J_per_m2": null, "work_function_eV": 3.96, "tensile_surface_stress_averaged_over_directions_N_per_m": -0.4, "outer_atoms_move_out_from_slab_middle_A": {"P": {"least": -0.45, "greatest": 0.01}, "Ni": {"least": -0.46, "greatest": -0.27}, "O": 0.0}}, "ground_state": {"method": "r²SCAN", "program": "dft", "energy_above_hull_meV_per_atom": 11, "magnetic_order": "none"}, "notes_on_the_results": {"notes": ["Relaxed in a learned potential, the crystal would itself distort in this face's cell. That may have lowered the surface energy by up to 0.97 J/m², so it isn't given as a value. The slab's free planes may have distorted too, so its other values are less sure.", "Another cut of this face, which the learned potential puts about as low or lower, wasn't calculated to the end or failed a check."]}, "run_times": {"this_property": ["The learned potential PET-OMat, first guess at the structure, which DFT may not use (13 atoms): 8 s on 4 vCPUs (Intel Xeon).", "The learned potential PET-OMat, screening and relaxations of candidate slabs, 3 runs (at most 112 atoms): from 34 s (1 face) to 2.6 min (14 faces) on 16 vCPUs (AMD EPYC), summing to 3.9 min.", "r²SCAN relaxation in a fixed cell, 2 runs (cell with vacuum, 6 steps): 67 s (13 atoms, 100 k-points) and 4.0 min (26 atoms, 49 k-points) on 4 vCPUs (Intel Xeon).", "r²SCAN relaxation in a fixed cell, 6 runs (cell with vacuum): from 27 s (13 atoms, 100 k-points, 6 steps) to 14 min (78 atoms, 20 k-points, 9 steps) on 16 vCPUs, summing to 39 min.", "r²SCAN single point, 5 runs: from 67 s (13 atoms, 196 k-points, cell with vacuum) to 3.8 min (13 atoms, 1,008 k-points) on 4 vCPUs, summing to 12 min.", "r²SCAN single point, 7 runs: from 14 s (13 atoms, 196 k-points, cell with vacuum) to 7.5 min (78 atoms, 28 k-points, cell with vacuum) on 16 vCPUs, summing to 25 min.", "Together these used 19 vCPU-hours.", "These runs were for 8 cuts of its faces together."]}}